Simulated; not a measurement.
{"material": "amorphous Si₇₉Ca₂₁ oxynitride with 36% N", "nominal_atomic_percent": {"Ca": 8.34, "N": 21.7, "O": 38.57, "Si": 31.39}, "how_its_cells_were_made": "The learned potential PET-MAD-S 1.6 cooled 6 melts of about 102 atoms (starting temperature 3900 to 4200 K) at 85 to 92 K/ps, with its pressure corrected to DFT's, to 45% of their starting temperature, and then to 300 K in a few ps. VASP, in r²SCAN+rVV10 without spin, then relaxed each glass's atoms and volume at 0 K. Springs kept the hot anions from pairing. So fast a quench leaves more disorder than a real glass has, and the composition may really crystallise or unmix.", "cell": "Number 5 of 6. One cell's values scatter about the glass's.", "atoms_in_the_cell": {"Ca": 8, "N": 22, "O": 39, "Si": 32}, "structure": {"method": "A learned potential's quench, last relaxed in r²SCAN+rVV10 by our DFT code.", "cubic_cell_side_angstrom": 10.947, "positions_angstrom": {"Ca": [[7.81, 3.33, 4.11], [8.67, 10.51, 4.23], [6.49, 9.76, 9.75], [10.54, 6.22, 5.08], [0.42, 0.95, 10.29], [3.28, 10.83, 8.42], [6.02, 1.97, 9.05], [1.99, 4.04, 6.75]], "N": [[2.0, 8.62, 4.8], [9.43, 1.8, 3.77], [4.28, 8.73, 8.99], [4.92, 2.86, 0.6], [1.98, 7.73, 2.03], [4.82, 0.04, 4.78], [6.9, 4.65, 6.21], [7.2, 3.11, 1.94], [2.03, 2.47, 0.5], [0.01, 10.59, 4.55], [3.79, 7.1, 4.0], [4.07, 9.44, 2.58], [0.76, 1.97, 2.86], [1.2, 5.33, 0.71], [3.23, 4.38, 9.76], [8.4, 5.6, 8.68], [4.83, 10.88, 0.28], [5.04, 4.85, 2.78], [3.91, 4.46, 5.24], [3.44, 2.49, 3.24], [6.54, 5.37, 0.47], [5.66, 2.34, 5.22]], "O": [[10.87, 6.1, 2.65], [1.53, 10.72, 6.73], [2.28, 6.94, 9.76], [8.15, 3.41, 10.32], [6.1, 4.36, 9.12], [0.0, 10.0, 9.07], [9.62, 5.78, 0.01], [2.45, 0.27, 1.82], [6.19, 6.73, 4.71], [4.44, 7.14, 0.22], [3.96, 7.93, 6.48], [8.69, 8.63, 8.21], [6.37, 7.62, 7.76], [8.03, 2.69, 7.56], [10.87, 8.71, 6.62], [2.71, 9.32, 0.02], [7.01, 7.89, 10.68], [10.63, 7.3, 8.84], [9.91, 3.89, 1.84], [6.0, 7.3, 2.23], [6.85, 9.63, 3.48], [4.59, 3.52, 7.49], [9.9, 0.79, 7.04], [5.26, 0.52, 7.47], [8.52, 5.49, 4.15], [9.75, 4.51, 6.54], [7.48, 0.52, 6.07], [7.79, 0.44, 8.74], [1.11, 1.85, 8.28], [3.79, 1.81, 9.38], [9.51, 1.67, 0.94], [2.24, 4.96, 3.11], [7.05, 1.15, 0.24], [8.37, 6.96, 6.26], [0.75, 2.06, 5.64], [0.52, 4.97, 9.16], [4.38, 6.07, 8.07], [5.54, 0.9, 2.64], [1.79, 6.17, 5.99]], "Si": [[5.25, 3.86, 5.99], [0.57, 1.11, 7.0], [5.8, 0.74, 6.01], [5.24, 6.5, 3.4], [2.88, 7.25, 5.46], [5.89, 4.08, 1.48], [3.41, 8.02, 10.26], [4.54, 4.64, 8.71], [2.88, 8.35, 3.24], [1.87, 5.41, 10.12], [6.03, 7.02, 0.63], [4.68, 1.6, 3.96], [0.9, 9.63, 5.58], [5.54, 1.26, 0.96], [3.61, 4.23, 3.6], [0.08, 1.28, 4.29], [10.12, 5.89, 9.39], [10.15, 2.36, 2.34], [3.4, 2.8, 10.58], [8.36, 1.05, 7.42], [2.23, 1.88, 2.05], [1.59, 6.18, 2.18], [10.38, 8.8, 8.22], [8.33, 4.25, 7.17], [4.73, 7.63, 7.84], [10.54, 5.25, 1.27], [5.38, 10.13, 3.39], [8.03, 2.4, 0.69], [7.92, 7.27, 7.8], [7.37, 4.85, 10.05], [3.54, 10.21, 1.12], [7.48, 5.99, 5.23]]}}, "density": {"method": "The volume that VASP's r²SCAN+rVV10 gave after the learned potential's quench.", "known_error": "It was 4% from the measured density (root mean square) in 45 oxide glasses and dense films.", "g_per_cm3": 2.72}, "thermal_conductivity": {"method": "Calculated by the harmonic theory of Allen and Feldman, in r²SCAN+rVV10 without spin, by our plane-wave PAW DFT code. That relaxed the cell's atoms again at its volume, to 0.003 eV/Å, and found its force constants by perturbation theory, at 500 eV and Γ. They were interpolated to 4×4×4 wavevectors, with the long-ranged forces of the Born charges. A mode's diffusivity sums its couplings to the others by the heat flux, and we gave that sum's delta function a Gaussian's standard deviation of 1.5 meV, which is four spacings of the lower half of the modes. The modes have Bose–Einstein statistics, and the structure is frozen at every temperature. Anharmonicity, the long free paths of sound waves, any electrons' heat and a film's interfaces are left out.", "known_error": "It usually reads low, and it failed its check on films. For about 55 bulk oxide glasses at room temperature, it gave a median 0.8 of the measured value, and 0.65 to 1.1 for eight in ten. About a quarter of those were measured as diffusivities, which we multiplied by our own heat capacities. For 19 oxide and nitride films the median was 0.8 too, but that range was 0.5 to 1.6, and it predicted the changes between one laboratory's films no better than assuming none. In–Zn and In–Ga–Zn oxides read 0.45 to 0.75, and no oxide of Hf or Zr could be checked. Other temperatures are nearly unchecked, and the cold values can be much lower still, as Si₃N₄'s was at 100 K.", "at_300_k_w_per_m_k": 0.917, "along_x_y_and_z_at_300_k_w_per_m_k": [0.889, 0.883, 0.98], "by_temperature_w_per_m_k": {"100 K": 0.42, "150 K": 0.609, "200 K": 0.745, "250 K": 0.843, "300 K": 0.917, "400 K": 1.02, "500 K": 1.08, "600 K": 1.12}}, "dielectric_response": {"method": "Perturbation theory in r²SCAN+rVV10 by our DFT code, on a shifted 2×2×2 mesh, with the ions' part from the harmonic modes at Γ. One soft mode can dominate that part in a cell.", "known_error": "These weren't themselves checked against measurements. In 356 oxide cells both constants were a median 2% above those of a method in VASP, whose static constant erred by about 25% against measured oxides. That one was 1.6 to 1.8 times too high for five of nine films with much La or Zr, and only 0.4 to 0.6 of the four highest measured constants, those of Nb₂O₅, SrTa₂O₆, LaLuO₃ and a bismuth borate.", "electronic_dielectric_constant": 2.98, "static_dielectric_constant": 7.81, "mean_born_charges_e": {"Ca": 2.42, "N": -2.17, "O": -1.84, "Si": 3.12}}, "run_times": ["r²SCAN+rVV10 relaxation, perturbation theory with a field and Allen–Feldman sums in our DFT code (101 atoms): 448 s on 16 vCPUs (AMD EPYC)."]}